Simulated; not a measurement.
{"formula": "NbReSi", "space_group": "P-62m", "property": "core-level shift in X-ray photoemission", "of": {"line": "Si 2p", "reference": "silicon, in space group 227"}, "method": {"name": "r²SCAN without spin–orbit coupling, with a core electron lifted to the Fermi level on one atom in a supercell of 81 atoms, and the valence electrons relaxed (ΔSCF). Our own script subtracts the reference crystal's result", "program": "VASP 6.6.1, with our DFT code and pydefect 0.10.1 for a charged supercell's images", "known_error": "In our tests on 43 lines of metals it missed the measured shifts by 0.3 eV on average, and Pd's and Pt's in intermetallics were about 0.6 too high."}, "notes": ["The reference is counted from its valence band's top, so the shift is higher than it would be from its Fermi level, by up to its gap. The reference's hole is corrected for its periodic images, and that is subtracted with it.", "The sites of Si are numbered as the structure lists them, and a value without a site is the mean over its atoms.", "A positive shift is a higher binding energy than the reference's. The initial-state part is from the level's depth in the ground state, and the screening part is positive where the hole is screened less well than in the reference. Satellites, vibrations and surfaces are left out.", "The level's depth is from the crystal's own cell, and the screening part from two runs of the supercell with the same settings, with the hole and without. There the hole's atom is a species of its own, and the others may have softer PAW files.", "The reference was calculated at its measured structure.", "The remaining notes are on the crystal's structure and ground state.", "A real form can lie above another if it is made at high pressure or temperature. DFT can also misrank two forms, as r²SCAN puts rutile above anatase, and hcp Co above bcc."], "caution": "The crystal's structure or ground state is in some doubt; see the notes after the results.", "structure": {"cell": {"a": 6.826, "c": 3.312}, "sites": [["Nb", "3f", 0.4024, 0, 0], ["Re", "3g", 0.7426, 0, 0.5], ["Si", "1a", 0, 0, 0], ["Si", "2d", "1/3", "2/3", 0.5]], "relaxed_in": "r²SCAN", "starting_structure": "a calculated one from the Materials Project"}, "values": {"binding_energy_from_the_fermi_level_eV": 99.23, "binding_energy_shift_eV": 0.44, "initial_state_part_eV": 0.56, "screening_part_eV": -0.12, "binding_energy_from_the_fermi_level_by_site_eV": {"Si1": 99.29, "Si2": 99.2}, "binding_energy_shift_by_site_eV": {"Si1": 0.5, "Si2": 0.41}, "initial_state_part_by_site_eV": {"Si1": 0.5, "Si2": 0.59}, "screening_part_by_site_eV": {"Si1": 0.0, "Si2": -0.18}, "counted_from": "the Fermi level", "reference_counted_from": "the valence band's top"}, "ground_state": {"method": "r²SCAN", "program": "our DFT code", "energy_above_hull_meV_per_atom": 9, "magnetic_order": "none"}, "notes_on_the_results": {"notes": ["The remaining notes are on the crystal's structure and ground state.", "The crystal lies 9 meV per atom above another structure of this formula, one from the Materials Project in space group Ima2."]}, "run_times": {"this_property": ["Our DFT code, r²SCAN DFPT permittivity and Born charges with their ground state (2 atoms, 9×9×9 k-mesh, further k-points of its own for the field's response): 3 s on 4 vCPUs (AMD EPYC).", "pydefect, image-charge correction: 2 s on 4 vCPUs (AMD EPYC).", "Its runs, timed or not, include those on its reference."]}}